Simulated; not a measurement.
{"formula": "K2BaZn2S4", "space_group": "C2/m", "property": "relaxed structure and formation energy", "method": {"name": "r²SCAN+rVV10", "program": "dft"}, "notes": ["A learned potential took the relaxation's first steps, and DFT finished it. No distortion of lower symmetry was looked for, except any that an order of spins or orbitals brings, so the crystal may be unstable against one.", "The hull is built from a list of measured and predicted phases of these elements, in the same method. Most of those were relaxed by a learned potential and then loosely by DFT, which in a few left the potential's cell as it was.", "A label such as S1 counts that element's sites, in the structure's order.", "The formation energy is relative to bcc K, bcc Ba, hcp Zn and orthorhombic S₈.", "Our list of phases has no other structure of this formula, so none was compared.", "The gap in r²SCAN+rVV10 is typically 20 to 30% too narrow, by our tests."], "structure": {"cell": {"a": 16.427, "b": 4.058, "c": 8.485, "beta": 119.51}, "sites": [["K", "4i", 0.1166, 0, 0.5764], ["Ba", "2a", 0, 0, 0], ["Zn", "4i", 0.3289, 0, 0.0382], ["S", "4i", 0.2195, 0, 0.148], ["S", "4i", 0.4815, 0, 0.2557]], "relaxed_in": "r²SCAN+rVV10", "before_relaxation": {"source": "a calculated one from the Alexandria database", "space_group": "C2/m", "cell": {"a": 16.696, "b": 4.127, "c": 8.672, "beta": 119.86}, "sites": [["K", "4i", 0.1167, 0, 0.5795], ["Ba", "2a", 0, 0, 0], ["Zn", "4i", 0.3293, 0, 0.0393], ["S", "4i", 0.2197, 0, 0.1452], ["S", "4i", 0.4824, 0, 0.2531]]}}, "values": {"formation_energy_eV_per_atom": -1.422, "energy_above_hull_meV_per_atom": 55, "cohesive_energy_eV_per_atom": 3.62, "band_gap_eV": 2.42, "gap_is_direct": false, "least_direct_gap_eV": 2.48, "density_g_per_cm3": 3.2, "volume_Å3_per_atom": 27.35, "magnetic_order": "none", "dimensions_of_bonding": 3, "is_polar": false, "nearest_neighbours_Å": {"Zn–S": 2.27, "Ba–S": 3.09, "K–S": 3.24}, "neighbours": {"K": "6 S (2 at 3.24, 2 at 3.26 and 2 at 3.32 Å) [distorted KS₆ trigonal prism]", "Ba": "6 S (4 at 3.09 and 2 at 3.18 Å) [BaS₆ octahedron, angles 78 to 102°]", "Zn": "4 S (1 at 2.27, 1 at 2.40 and 2 at 2.45 Å) [ZnS₄ tetrahedron, angles 101 to 115°]", "S1": "3 Zn (1 at 2.40 and 2 at 2.45 Å), 1 Ba at 3.18 Å and 2 K at 3.26 Å", "S2": "1 Zn at 2.27 Å, 2 Ba at 3.09 Å and 4 K (2 at 3.24 and 2 at 3.32 Å)"}, "shortest_distances_of_other_pairs_Å": {"Zn–Zn": 3.1, "K–K": 3.39, "K–Zn": 3.57, "Ba–Zn": 3.61}, "lowest_mixture_of_other_formulas": [{"formula": "K2ZnS2", "space_group": "Ibam", "share_of_atoms": 0.417, "formation_energy_eV_per_atom": -1.273, "structure_is_from": "the Materials Project"}, {"formula": "Ba2ZnS3", "space_group": "Pnma", "share_of_atoms": 0.333, "formation_energy_eV_per_atom": -1.981, "structure_is_from": "the Materials Project"}, {"formula": "K2Zn3S4", "space_group": "Ibam", "share_of_atoms": 0.25, "formation_energy_eV_per_atom": -1.145, "structure_is_from": "the Materials Project"}], "energy_above_that_mixture_meV_per_atom": 55}, "notes_on_the_results": {"notes": ["Through its 6 S, Ba shares edges with 2 Ba and 4 Zn, and corners with 2 Zn. Through its 4 S, Zn shares edges with 2 Ba and 2 Zn, and corners with 1 Ba and 2 Zn (Zn–S–Zn 112°). That count leaves out K.", "No moments survive from a start with parallel spins.", "The band gap is indirect, from the zone-boundary point k = (1, 0, −0.5) to Γ. The least direct gap lies at Γ. Here k is in the reciprocal axes of the conventional cell."], "on_the_method": {"known_error": "On compounds with a large volume per atom in our tests, it missed measured formation enthalpies by 0.06 eV per atom and volumes by 1.7% on average. Its competing phases and elements may have used any of our builds. Put on one zero, their energies agreed within 0.13 meV per atom in nine of ten, but about one magnetic run in fifty ended in another state."}}, "run_times": {"relaxation_and_ground_state": ["The learned potential PET-MAD, first guess at the structure, which DFT may not use (9 atoms): 17 s on 4 vCPUs (Intel Xeon).", "r²SCAN+rVV10 single point (9 atoms, 40 k-points, spin-polarised): 11 s on 4 vCPUs (Intel Xeon).", "r²SCAN+rVV10 single point (9 atoms, 200 k-points): 7 s on 16 vCPUs (Intel Xeon).", "r²SCAN+rVV10 relaxation (9 atoms, 40 k-points, 5 steps): 5 s on 16 vCPUs (Intel Xeon).", "r²SCAN+rVV10 single point with band energies (9 atoms, 48 k-points, bands at 99 k-points): 9 s on 16 vCPUs (Intel Xeon).", "r²SCAN+rVV10 single point with band energies (9 atoms, 48 k-points, bands at 20 k-points): 13 s on 4 vCPUs (Intel Xeon).", "Together these used 8.3 vCPU-minutes."]}}